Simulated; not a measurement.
{"formula": "YOF", "space_group": "R-3m", "property": "Seebeck coefficient against doping and temperature", "of": {"carriers": "holes"}, "method": {"name": "Boltzmann equation at a constant relaxation time, on HSE06's bands with spin–orbit coupling, as our own script fitted them to its levels and r²SCAN's", "program": "The DFT code and BoltzTraP2 26.3.1", "known_error": "In our only tests with gaps over 1 eV in r²SCAN, on three oxides and TiCoSb, whose gaps reach 2.2 eV, it fell short of all 14 measured coefficients, typically by a third."}, "notes": ["BoltzTraP2 interpolated the bands from 113 k-points that symmetry leaves distinct, and misses further points near the edges by about 1 meV.", "Each mass is that of one parabolic band with as many holes and the same conductivity or Seebeck coefficient.", "While one sign of carrier conducts, the coefficient depends on how the relaxation time changes with energy, and not on its length. The second set of values has scattering in proportion to the density of states, which in doped crystals missed measurements by more, nearly always falling short, and sometimes had the wrong sign.", "Doping only moves the Fermi level in the static crystal's bands, which is crude at 10²¹ per cm³. Phonon drag and polarons are left out, and whether the crystal can be so doped or so heated isn't calculated.", "The remaining notes are on the crystal's structure and ground state.", "The gap in r²SCAN is typically 20 to 30% too narrow, by our tests."], "caution": "Some of these results are doubtful; see the notes after them.", "values": {"net_doping_per_cm3": [1e+18, 1e+19, 1e+20, 1e+21], "seebeck_coefficient_microvolt_per_K": {"300 K": [723, 524, 326, 131], "600 K": [782, 584, 386, 189], "900 K": [819, 620, 422, 225]}, "seebeck_coefficient_with_scattering_by_density_of_states_microvolt_per_K": {"300 K": [714, 516, 318, 122], "600 K": [762, 564, 365, 164], "900 K": [790, 591, 392, 192]}, "seebeck_coefficient_by_axis_microvolt_per_K": {"a": {"300 K": [722, 524, 326, 131], "600 K": [781, 582, 384, 186], "900 K": [816, 617, 419, 221]}, "c": {"300 K": [769, 573, 377, 216], "600 K": [979, 781, 583, 382], "900 K": [973, 775, 575, 369]}}, "conductivity_over_relaxation_time_1e18_per_ohm_m_s": {"300 K": [0.01, 0.1, 1.0, 10], "600 K": [0.0093, 0.093, 0.92, 8.9], "900 K": [0.0076, 0.076, 0.76, 7.2]}, "conductivity_over_relaxation_time_by_axis_1e18_per_ohm_m_s": {"a": {"300 K": [0.015, 0.15, 1.5, 15], "600 K": [0.014, 0.14, 1.4, 13], "900 K": [0.011, 0.11, 1.1, 11]}, "c": {"300 K": [8.8e-05, 0.00088, 0.0089, 0.099], "600 K": [0.00025, 0.0025, 0.025, 0.31], "900 K": [0.00047, 0.0047, 0.048, 0.53]}}, "fermi_level_below_the_valence_band_top_eV": {"300 K": [-0.17, -0.11, -0.04, 0.04], "600 K": [-0.37, -0.25, -0.13, 0.01], "900 K": [-0.6, -0.42, -0.24, -0.05]}, "conductivity_mass_in_electron_masses": {"300 K": [2.7, 2.7, 2.8, 2.8], "600 K": [3.0, 3.0, 3.1, 3.2], "900 K": [3.7, 3.7, 3.7, 3.9]}, "seebeck_mass_in_electron_masses": {"300 K": [5.9, 5.9, 5.8, 5.1], "600 K": [4.7, 4.7, 4.7, 4.4], "900 K": [4.1, 4.1, 4.1, 4.0]}, "highest_power_factor_over_relaxation_time_1e10_W_per_m_K2_s": {"300 K": 18, "600 K": 32, "900 K": 36}, "doping_at_that_power_factor_per_cm3": {"300 K": 6e+20, "600 K": 1e+21, "900 K": 1e+21}, "seebeck_coefficient_at_that_power_factor_microvolt_per_K": {"300 K": 169, "600 K": 189, "900 K": 225}, "gap_of_these_bands_eV": 6.64}, "structure": {"cell": {"a": 3.797, "c": 18.904}, "sites": [["Y", "6c", 0, 0, 0.2415], ["O", "6c", 0, 0, 0.1213], ["F", "6c", 0, 0, 0.3695]], "relaxed_in": "r²SCAN", "starting_structure": "a measured one from the Crystallography Open Database"}, "ground_state": {"method": "r²SCAN", "program": "dft", "energy_above_hull_meV_per_atom": 0, "magnetic_order": "none"}, "notes_on_the_results": {"notes": ["The bands are r²SCAN's, corrected by a fit to HSE06's own levels at 58 k-points. Near the edges the fit misses a point that is left out of it by about 1 meV, on average.", "The bands have a gap of 6.64 eV, against a gap of 5.50 eV in r²SCAN with spin–orbit coupling.", "Within 0.3 eV of their top, the valence bands have maxima at a point near k = (0.33, 0.32, 0.26) (2 valleys) and at Γ (one valley, 0.17 eV lower). Here k is in the reciprocal axes of the conventional cell. Valleys with a barrier of under 15 meV between them count as one.", "The values without an axis are for grains of all orientations side by side. It can conduct under 5% as well along c as it does at best, so the coefficient there is of little use.", "The highest power factor is sought among the dopings of 10¹⁷ to 10²¹ per cm³ that give the coefficient the carriers' own sign, and leave the Fermi level within 0.5 eV of the gap. At 600 and 900 K it is still rising at one of those limits."]}, "run_times": {"this_property": ["r²SCAN+SOC single point with band energies, 2 runs (6 atoms, 108 k-points): 19 s (bands at 10 k-points) and 37 s (bands at 58 k-points) on 4 vCPUs (Intel Xeon).", "r²SCAN+SOC single point with band energies (6 atoms, 108 k-points, bands at 79 k-points): 15 s on 16 vCPUs (AMD EPYC).", "Gaussian-process model of a hybrid's correction to the bands, 3 runs: 2 s each on 4 vCPUs (AMD EPYC), summing to 6 s.", "HSE06+SOC single point with band energies, 2 runs (6 atoms, 64 k-points, light settings): 1.7 min (bands at 20 k-points) and 2.2 min (bands at 28 k-points) on 16 vCPUs (AMD EPYC).", "BoltzTraP2, band interpolation and Boltzmann transport (6 atoms, 4 bands, 113 irreducible k-points): 6 s on 4 vCPUs (AMD EPYC).", "BoltzTraP2, band interpolation and search for valleys (6 atoms, 4 bands, 113 irreducible k-points): 3 s on 4 vCPUs (AMD EPYC).", "Together these used 72 vCPU-minutes."]}}